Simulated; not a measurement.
{"formula": "Na2CePaS4", "space_group": "P2/m", "property": "band gap", "method": {"name": "HSE06, without phonons or spin–orbit coupling", "program": "dft", "known_error": "In our tests HSE06 left no gap in two magnets that are measured to have one of about 1 eV or more."}, "notes": ["The calculation keeps the crystal's symmetry, so it could miss a gap that needs orbitals or charges to order, or atoms to pair.", "The remaining notes are on the crystal's structure and ground state.", "Few compounds of Pa have been made, so a missing competing phase is likelier than usual.", "r²SCAN leaves the 4f electron of trivalent Ce at the Fermi level, which can make an insulator a metal. A partly filled 4f shell has several states in r²SCAN, and a calculation can end in one that is up to 0.1 eV per atom above the lowest.", "A partly filled 5f shell has several states in r²SCAN, and a calculation can end in one that is up to 0.1 eV per atom above the lowest, with another gap and another ranking of the magnetic orders.", "r²SCAN puts the filled 5f levels of protactinium too high and the empty ones too low, which can close a gap.", "r²SCAN can give a metal moments that are too large, or that the real one lacks, and can choose the wrong order."], "caution": "The crystal's structure or ground state is in some doubt; see the notes after the results.", "structure": {"cell": {"a": 7.122, "b": 4.059, "c": 7.082, "beta": 109.43}, "sites": [["Na", "1a", 0, 0, 0], ["Na", "1e", 0.5, 0.5, 0], ["Ce", "1f", 0, 0.5, 0.5], ["Pa", "1g", 0.5, 0, 0.5], ["S", "2m", 0.2547, 0, 0.7378], ["S", "2n", 0.2611, 0.5, 0.2645]], "relaxed_in": "r²SCAN", "starting_structure": "a calculated one from the Alexandria database"}, "values": {"band_gap_eV": 0.0}, "ground_state": {"method": "r²SCAN", "program": "dft", "energy_above_hull_meV_per_atom": 49, "band_gap_eV": 0.0, "band_gap_with_spin_orbit_eV": 0.0, "magnetic_order": "antiferromagnetic", "kind_of_order_is_decided_in_this_method": false}, "notes_on_the_results": {"notes": ["The remaining notes are on the crystal's structure and ground state.", "The ground state's moments on protactinium are the spins alone, without the orbital moments that spin–orbit coupling brings. The real moments on protactinium, and their order, may be quite different, or they may vanish.", "The magnetic order is undecided, since the lowest states are too close to rank with confidence.", "Spin–orbit coupling takes the ground state's density of states at the Fermi level from 0.32 to 0.39 per eV per atom."]}, "run_times": {"this_property": ["HSE06 single point with band energies, 4 runs (16 atoms, 48 k-points, bands at 5 k-points, spin-polarised): 12 to 41 min each on 32 vCPUs (Intel Xeon), summing to 80 min.", "PBEsol+U single point, 4 runs (16 atoms, 6 k-points, spin-polarised): 21 s to 3.1 min each on 4 vCPUs (Intel Xeon), summing to 5.4 min.", "PBEsol+U search for the lowest filling of the orbitals (16 atoms, 6 k-points, spin-polarised, light settings): 2.2 min on 4 vCPUs (Intel Xeon).", "HSE06 single point with band energies, with its SCF unconverged (16 atoms, 48 k-points, bands at 5 k-points, spin-polarised): 2.0 min on 32 vCPUs (Intel Xeon).", "Together these used 45 vCPU-hours."]}}